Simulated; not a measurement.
{"formula": "NaSrBi", "space_group": "P-62m", "property": "relaxed structure and formation energy", "method": {"name": "r²SCAN+rVV10", "program": "our DFT code"}, "notes": ["A learned potential took the relaxation's first steps, and DFT finished it. No distortion of lower symmetry was looked for, except any that an order of spins or orbitals brings, so the crystal may be unstable against one.", "The values with spin–orbit coupling rest on a further run, with no atom moved. All the others leave it out. In our tests on six compounds, our DFT code and VASP differed by 0.01 eV per atom on average in the coupling's effect on the formation energy.", "The hull is built from a list of measured and predicted phases of these elements, in the same method. Most of those were relaxed by a learned potential and then loosely by DFT, which in a few left the potential's cell as it was.", "Without spin–orbit coupling, which lowers free atoms of Tl, Pb, Bi and Po, the cohesive energy is too high.", "A label such as Bi1 counts that element's sites, in the structure's order.", "The formation energy is relative to bcc Na, fcc Sr (ferromagnetic in r²SCAN+rVV10, unlike the real metal; the moments lower that metal by about 8 meV per Sr atom) and rhombohedral Bi.", "Its two gaps alone don't show whether spin–orbit coupling has inverted the bands.", "Without spin–orbit coupling, the gap in r²SCAN+rVV10 of a compound of Pb, Bi or Po can be far wider than the real one, as it is in PbTe and Bi₂Te₃.", "With spin–orbit coupling a gap in r²SCAN+rVV10 is usually too narrow, unless the bands are inverted, so it needn't be nearer the real one than the gap without."], "structure": {"cell": {"a": 8.338, "c": 4.93}, "sites": [["Na", "3f", 0.2409, 0, 0], ["Sr", "3g", 0.5816, 0, 0.5], ["Bi", "1b", 0, 0, 0.5], ["Bi", "2c", "1/3", "2/3", 0]], "relaxed_in": "r²SCAN+rVV10", "before_relaxation": {"source": "a calculated one, made by putting other elements into a structure from the Materials Project or the Crystallography Open Database and relaxing it with the learned potential PET-OMat", "space_group": "P-62m", "cell": {"a": 8.448, "c": 5.008}, "sites": [["Na", "3f", 0.2419, 0, 0], ["Sr", "3g", 0.5833, 0, 0.5], ["Bi", "1b", 0, 0, 0.5], ["Bi", "2c", "1/3", "2/3", 0]]}}, "values": {"formation_energy_eV_per_atom": -0.919, "energy_above_hull_meV_per_atom": 0, "cohesive_energy_eV_per_atom": 2.79, "band_gap_eV": 0.82, "gap_is_direct": true, "least_direct_gap_eV": 0.82, "density_g_per_cm3": 5.36, "volume_Å3_per_atom": 32.98, "magnetic_order": "none", "formation_energy_with_spin_orbit_eV_per_atom": -0.9, "band_gap_with_spin_orbit_eV": 0.38, "least_direct_gap_with_spin_orbit_eV": 0.38, "dimensions_of_bonding": 3, "is_polar": false, "nearest_neighbours_Å": {"Na–Bi": 3.18, "Sr–Bi": 3.49}, "neighbours": {"Na": "4 Bi (2 at 3.18 and 2 at 3.23 Å), 2 Na at 3.48 Å and 6 Sr (2 at 3.76 and 4 at 3.91 Å)", "Sr": "5 Bi (1 at 3.49 and 4 at 3.51 Å) and 6 Na (2 at 3.76 and 4 at 3.91 Å)", "Bi1": "6 Na at 3.18 Å and 3 Sr at 3.49 Å", "Bi2": "3 Na at 3.23 Å and 6 Sr at 3.51 Å"}, "lowest_mixture_of_other_formulas": [{"formula": "Na4SrBi2", "space_group": "R-3m", "share_of_atoms": 0.583, "formation_energy_eV_per_atom": -0.649, "structure_is_from": "Alexandria"}, {"formula": "Sr3Bi2", "space_group": "R-3", "share_of_atoms": 0.417, "formation_energy_eV_per_atom": -1.116, "structure_is_by_analogy": true}], "energy_above_that_mixture_meV_per_atom": -75}, "notes_on_the_results": {"notes": ["Another structure of this formula, one built by analogy with a form of LiSrBi, in space group Pnma, lies 7 meV per atom above the crystal.", "The relaxed crystal is itself among the listed phases, one built by analogy with a form of NaBaBi.", "No moments survive from a start with parallel spins.", "The band gap is direct, at Γ."], "on_the_method": {"known_error": "On compounds with a large volume per atom in our tests, it missed measured formation enthalpies by 0.06 eV per atom and volumes by 1.7% on average. Its competing phases and elements may have used any of our builds. Put on one zero, their energies agreed within 0.13 meV per atom in nine of ten, but about one magnetic run in fifty ended in another state."}}, "run_times": {"relaxation_and_ground_state": ["Our DFT code, r²SCAN+rVV10 single point, 3 runs (9 atoms): from 6 s (45 k-points) to 15 s (45 k-points, spin-polarised) on 4 vCPUs (AMD EPYC), summing to 31 s.", "Our DFT code, r²SCAN+rVV10 relaxation (9 atoms, 96 k-points, 6 steps): 14 s on 4 vCPUs (AMD EPYC).", "Our DFT code, r²SCAN+rVV10 single point with band energies (9 atoms, 112 k-points, bands at 72 k-points): 12 s on 16 vCPUs (AMD EPYC).", "Our DFT code, r²SCAN+rVV10 single point with band energies (9 atoms, 112 k-points, bands at 3 k-points): 12 s on 4 vCPUs (AMD EPYC).", "Our DFT code, r²SCAN+rVV10+SOC single point with band energies, 2 runs (9 atoms, 45 k-points): 8 s (with a search for the band edges over many further k-points) and 10 s (bands at 8 k-points) on 16 vCPUs (AMD EPYC).", "Together these used 12 vCPU-minutes."]}}